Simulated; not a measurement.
{"formula": "SnGeSe2", "space_group": "Pmc2_1", "property": "band gap under pressure", "method": {"name": "r²SCAN+rVV10, from cells of slightly less and more volume with the shape and atoms relaxed, at 0 K", "program": "dft", "known_error": "In our tests of r²SCAN on nine mostly stiff crystals without moments, the gap's dE/d ln V was on average 1.0 eV from the measured one and its dE/dP 7 meV per GPa, though a soft crystal's error per GPa can be many times that."}, "notes": ["Its molecules, chains or layers are only weakly bound to one another, so the modulus, and any slope per GPa, is rough.", "The slopes leave out spin–orbit coupling, which can change them."], "caution": "Some of these results are doubtful; see the notes after them.", "values": {"gap_slope_with_pressure_meV_per_GPa": -58.3, "gap_slope_with_log_volume_eV": 1.65, "least_direct_gap_slope_with_log_volume_eV": null, "hydrostatic_bulk_modulus_GPa": 28.2}, "structure": {"cell": {"a": 3.951, "b": 4.58, "c": 11.187}, "sites": [["Sn", "2a", 0, 0.1354, 0], ["Ge", "2b", 0.5, 0.3762, 0.2366], ["Se", "2a", 0, 0.261, 0.7542], ["Se", "2b", 0.5, 0.2692, 0.4585]], "relaxed_in": "r²SCAN+rVV10", "starting_structure": "a calculated one from the Materials Project"}, "ground_state": {"method": "r²SCAN+rVV10", "program": "dft", "energy_above_hull_meV_per_atom": 21, "band_gap_eV": 0.94, "band_gap_with_spin_orbit_eV": 0.87, "magnetic_order": "none"}, "notes_on_the_results": {"notes": ["With 2% less and more volume (steps of 0.02 in ln V), and the shape and atoms relaxed, the pressure changes by +0.60 and −0.52 GPa, which is a bulk modulus of 28.2 GPa. Each 1% of volume changes a by 0.07%, b by 0.57% and c by 0.36%.", "The r²SCAN+rVV10 gap changes by −33 meV when squeezed and by +33 meV when stretched, so dE/d ln V is 1.65 eV and dE/dP is −58.3 meV per GPa.", "The least direct gap changes by −67 meV when squeezed and by +37 meV when stretched. Those make no single slope. The squeezed side alone gives a dE/d ln V of 3.36 eV and the stretched side 1.85, and neither counts as a result.", "The remaining notes are on the crystal's structure and ground state.", "At its size, the gap in r²SCAN+rVV10 is typically 20 to 40% too narrow, by our tests, and can be under half the real one."]}, "run_times": {"this_property": ["r²SCAN+rVV10 relaxation in a fixed cell, 6 runs (8 atoms, 192 k-points): from 9 s (1 step) to 25 s (7 steps) on 16 vCPUs (AMD EPYC), summing to 2.0 min.", "r²SCAN+rVV10 single point with band energies, 3 runs (8 atoms, bands at 51 k-points): from 17 s (48 k-points) to 22 s (120 k-points) on 4 vCPUs (AMD EPYC), summing to 60 s.", "Together these used 35 vCPU-minutes."]}}